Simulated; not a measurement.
{"formula": "Cr3C2", "space_group": "Pnma", "property": "core-level shift in X-ray photoemission", "of": {"line": "Cr 2p", "reference": "chromium, in space group 229"}, "method": {"name": "r²SCAN without spin–orbit coupling, with a core electron lifted to the Fermi level on one atom in a supercell of 80 atoms, and the valence electrons relaxed (ΔSCF). Our own script subtracts the reference crystal's result", "program": "VASP 6.6.1", "known_error": "Our only tests on magnets were ten lines of Fe, Co, Ni, NiO, Co₃Sn₂S₂, CuBi₂O₄ and VN (to which r²SCAN gives moments), of which divalent Cu's lay 1.5 eV below the measured one, and the others from 0.7 below to 0.4 above, while in ionic oxides without moments most lines were about 1 eV too high."}, "notes": ["The sites of Cr are numbered as the structure lists them, and a value without a site is the mean over its atoms.", "A positive shift is a higher binding energy than the reference's. The initial-state part is from the level's depth in the ground state, and the screening part is positive where the hole is screened less well than in the reference. Satellites, vibrations and surfaces are left out.", "The level's depth is from the crystal's own cell, and the screening part from two runs of the supercell with the same settings, with the hole and without. There the hole's atom is a species of its own, and the others may have softer PAW files.", "The reference was calculated at its measured structure.", "The remaining notes are on the crystal's structure and ground state.", "r²SCAN can give a metal moments that are too large, or that the real one lacks, and can choose the wrong order."], "caution": "The crystal's structure or ground state is in some doubt; see the notes after the results.", "structure": {"cell": {"a": 5.543, "b": 2.795, "c": 11.504}, "sites": [["Cr", "4c", 0.0233, 0.25, 0.0971], ["Cr", "4c", 0.181, 0.25, 0.7269], ["Cr", "4c", 0.3674, 0.25, 0.9303], ["C", "4c", 0.0982, 0.25, 0.294], ["C", "4c", 0.2338, 0.25, 0.5461]], "relaxed_in": "r²SCAN", "starting_structure": "a measured one from the Crystallography Open Database"}, "values": {"binding_energy_from_the_fermi_level_eV": 573.97, "binding_energy_shift_eV": -0.29, "initial_state_part_eV": -0.11, "screening_part_eV": -0.18, "binding_energy_from_the_fermi_level_by_site_eV": {"Cr1": 573.65, "Cr2": 574.16, "Cr3": 574.09}, "binding_energy_shift_by_site_eV": {"Cr1": -0.61, "Cr2": -0.1, "Cr3": -0.17}, "initial_state_part_by_site_eV": {"Cr1": -0.24, "Cr2": 0.1, "Cr3": -0.18}, "screening_part_by_site_eV": {"Cr1": -0.36, "Cr2": -0.2, "Cr3": 0.01}, "counted_from": "the Fermi level", "reference_counted_from": "the Fermi level"}, "ground_state": {"method": "r²SCAN", "program": "our DFT code", "energy_above_hull_meV_per_atom": 0, "magnetic_order": "antiferromagnetic"}, "notes_on_the_results": {"notes": ["The spins were started in the crystal's antiferromagnetic order. The reference, chromium, is calculated with no moments allowed, so any shift includes what the moments themselves do. The calculated moment on Cr, if it is real, would split the line into a multiplet. That is left out, since the level is averaged over both spins, so a spectrum's tallest peak may lie elsewhere. The hole changes its atom's valence moment from 1.6 to 2.8 μB at Cr1 and from 0.7 to 2.2 μB at Cr2. A real line then has satellites, and this is the energy of its best screened part.", "The remaining notes are on the crystal's structure and ground state.", "Learned potentials relaxed some other structures of this formula and put them higher, and DFT didn't calculate them, so one may still be lower."]}, "run_times": {"this_property": ["VASP, r²SCAN ground state with its core levels, 2 runs: 15 s (1 atom, 26×26×26 k-mesh) and 45 min (20 atoms, 504 k-points, spin-polarised) on 16 vCPUs.", "VASP, r²SCAN ΔSCF core-level binding energy from a ground state and a core-hole run, 4 runs: from 8.5 min (32 atoms, 4×4×4 k-mesh) to 4.5 h (80 atoms, 32 k-points, spin-polarised) on 16 vCPUs, summing to 7.0 h.", "Together these used 124 vCPU-hours.", "Its runs, timed or not, include those on its reference."]}}